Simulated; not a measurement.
{"formula": "Mg5RhPt6", "space_group": "Immm", "property": "plasma frequency and Fermi velocity", "method": {"name": "r²SCAN", "program": "The DFT code and BoltzTraP2 26.3.1", "known_error": "In our tests on 28 metals, its plasma frequencies missed the measured ones by 13% in the median and were mostly too high, most of all in the magnets Fe and FeSn, at 1.7 and 2.6 times the measured."}, "notes": ["BoltzTraP2 interpolated the bands from 1319 irreducible k-points. The sums over the Fermi surface are at 300 K, without spin–orbit coupling. The plasma frequency is Drude's, unscreened. All electrons are taken to have one mean free path λ, which isn't calculated. Correlations that make electrons heavier are left out."], "values": {"plasma_frequency_eV": 3.71, "rms_fermi_velocity_1e5_m_per_s": 4.77, "resistivity_times_mean_free_path_1e-16_ohm_m2": 18.4, "lowest_plasma_frequency_eV": 2.75, "highest_plasma_frequency_eV": 4.61, "resistivity_times_mean_free_path_along_best_axis_1e-16_ohm_m2": 12.0, "resistivity_times_mean_free_path_along_worst_axis_1e-16_ohm_m2": 29.6}, "structure": {"cell": {"a": 4.065, "b": 7.452, "c": 12.113}, "sites": [["Mg", "2a", 0, 0, 0], ["Mg", "4i", 0, 0, 0.3462], ["Mg", "4j", 0.5, 0, 0.1703], ["Rh", "2d", 0.5, 0, 0.5], ["Pt", "4h", 0, 0.2591, 0.5], ["Pt", "8l", 0, 0.2454, 0.1663]], "relaxed_in": "r²SCAN", "starting_structure": "a calculated one from the Alexandria database"}, "ground_state": {"method": "r²SCAN", "program": "dft", "energy_above_hull_meV_per_atom": 40, "magnetic_order": "none"}, "notes_on_the_results": {"notes": ["The plasma frequency is 4.61 eV along a, 3.53 along c and 2.75 along b, with a root mean square of 3.71. On their own k-mesh, these sums have 0.35 states per eV and atom at the Fermi level.", "The resistivity times λ is 12.0 × 10⁻¹⁶ Ω m² along a, 21.6 along c and 29.6 along b, with a harmonic mean of 18.4."]}, "run_times": {"this_property": ["r²SCAN single point with band energies, 8 runs (12 atoms, 288 k-points): from 9 s (bands at 77 k-points) to 31 s (bands at 660 k-points) on 16 vCPUs (AMD EPYC), summing to 2.8 min.", "BoltzTraP2, band interpolation and Boltzmann transport, 4 runs (12 atoms, 7 bands): from 6 s (77 irreducible k-points) to 14 s (1,319 irreducible k-points) on 4 vCPUs (AMD EPYC), summing to 37 s.", "Together these used 47 vCPU-minutes."]}}